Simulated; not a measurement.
{"formula": "SrLaAl", "space_group": "P6_3/mmc", "property": "orbital make-up of the electronic states", "method": {"name": "r²SCAN, with Löwdin's projections of the states", "program": "our DFT code", "known_error": "In our tests on 61 crystals, our DFT code and VASP agreed within 0.05 eV on a centre and 1 point on a share nine times in ten, but another choice of orbitals often changes a share by 10 to 60% of itself, and typically moves a centre by 0.1 eV, or by 0.3 for an early metal's d and 0.7 for a metal's p."}, "notes": ["Our DFT code projects the states on free atoms' orbitals, made orthogonal by Löwdin's method, and our own script averages over energy, so counts and shares are approximate.", "A shell's centre is the mean energy of the middle 80% of its filled states, over all its element's atoms, and its marks are the means around their 10% and 90% points. Its count includes its share of the bonds, so a formally empty shell has one too.", "Energies are from the Fermi level, and states are counted down to −12 eV, or −17 for La 5d and Al 3p. A shell may have gaps between its marks, so its centre is a mean and needn't be a level. Weight in a distant band can pull a mark far out, and the centre too.", "Densities of states are of both spins, and are converged to about 5%, except beside narrow peaks and in dips. Those at the Fermi level are averaged over about 0.1 eV, so beside a steep edge they take in its tail.", "The rest of the states lies in shells that aren't named, such as most elements' outer s, or in no orbital, as between the atoms. Most metals' empty p shells aren't projected on, so their neighbours' counts and shares take in part of that weight.", "The empty d shell of Sr is projected on for the shares, and not for the counts.", "The d shells of Sr and La are wide enough to take in part of the neighbours' states, so their weight in the filled states and at the Fermi level can be too high.", "The f shell of La is empty in the free atom, so its count is mixed in from other states, and its weight in the filled states and at the Fermi level depends much on the projection."], "structure": {"cell": {"a": 5.583, "c": 7.282}, "sites": [["Sr", "2a", 0, 0, 0], ["La", "2c", "1/3", "2/3", 0.25], ["Al", "2d", "1/3", "2/3", 0.75]], "relaxed_in": "r²SCAN", "starting_structure": "a calculated one from the Alexandria database"}, "values": {"filled_shells": {"La 5d": {"electrons_per_atom": 2.5, "centre_eV": -1.21, "lower_mark_eV": -3.8, "upper_mark_eV": -0.4}, "La 4f": {"electrons_per_atom": 0.1, "centre_eV": -0.74, "lower_mark_eV": -2.4, "upper_mark_eV": -0.2}, "Al 3p": {"electrons_per_atom": 2.7, "centre_eV": -1.04, "lower_mark_eV": -2.0, "upper_mark_eV": -0.4}}, "states_at_the_fermi_level_per_eV_per_atom": 0.23, "mean_states_per_eV_per_atom_in_ranges_from_the_fermi_level": {"−1.5 to 0 eV": 0.97, "−0.3 to 0 eV": 0.34, "0 to 0.3 eV": 0.29, "0 to 1.5 eV": 0.99}, "shares_at_the_fermi_level_percent": {"La 5d": 48, "Al 3p": 25, "Sr 4d": 17, "La 4f": 4, "the rest": 5}, "states_at_the_fermi_level_per_eV_per_atom_of_its_element": {"Sr 4d": 0.12, "La 5d": 0.32, "La 4f": 0.028, "Al 3p": 0.17}}, "ground_state": {"method": "r²SCAN", "program": "our DFT code", "energy_above_hull_meV_per_atom": 72, "magnetic_order": "none"}, "notes_on_the_results": {"notes": ["Within 1.5 eV of the Fermi level the density of states, per eV and atom and averaged over about 0.1 eV, is highest (2.21) at the upper end of that range. Within 1.5 eV of the Fermi level it is lowest (0.19) at +0.05 eV."]}, "run_times": {"this_property": ["Our DFT code, r²SCAN single point with density of states, 2 runs (6 atoms, 320 k-points, 1,764-point k-mesh for the density of states): 47 to 51 s each on 4 vCPUs (Intel Xeon).", "Of these, the runs added for the analysis of the shells (methods run: r²SCAN) used 3.1 vCPU-minutes.", "Of these, the runs added for the analysis of the Fermi level (methods run: r²SCAN) used 3.4 vCPU-minutes.", "A calculation may also rest on runs that weren't added for it."]}}